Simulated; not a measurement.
{"film": "amorphous In–Ge oxide (In:Ge = 5:1)", "defect": "one added H", "series": "Added H atoms in amorphous In–Ge oxide (In:Ge = 5:1), from site to site", "method": "Plane-wave PAW DFT in our DFT code, at the one k-point (¼, ¼, ¼) and at the film's own fixed lattice. r²SCAN found the structures, with the middle of a smooth cutoff at 330 eV in the searches and then at 540 eV. HSE06, DD-PBE0 and HISS are single points at those structures, at 510 eV. DD-PBE0 has 1/ε∞ = 0.26 of exact exchange, by the film's calculated ε∞, and HISS is a double range-separated hybrid. An even number of electrons was relaxed without spin, and then tested for a lower magnetic state in r²SCAN, but in the hybrids only at saddles with a narrow gap. \"HSE06, relaxed\" is no single point, but has each structure converged again in HSE06. At each charge DFT relaxed starting structures about the site, and for a full shell that stayed there a learned potential proposed more. The lowest form at the site was taken, which needn't be the lowest in the cell. Where hops were searched, it then settled, step by step, into any lower minimum that it reaches with its electrons kept, either over less than 0.2 eV or, if that minimum is no hop away, by a way no higher than its lowest hop. Values are for the settled form unless they say otherwise. H was searched throughout one sphere, of radius 3.5 Å about an O, so its forms lie at different places. At +1 it's a hydroxyl. At −1 it was searched as H⁻ on metal, and separately as a hydroxyl beside two electrons that metals trap within 4.2 Å of the H, and a level takes the lower of those in each method unless it says otherwise. That second search mostly began by drawing two metals together as the O between them made way, or by making room for a lone pair on any Sn, Sb or Ge. It had no learned potential, hops or settling, so how fast its form arises is unknown, and charge 0 wasn't started from it. A formation energy has the Fermi level at the conduction edge, counts O from ½O₂ and H from ½H₂ at rest, and has Kumagai and Oba's correction for a charge's images. A level (q/q′) is the Fermi level at which those charges tie. Levels are counted from the same method's conduction edge in the perfect cell, with its atoms at rest, so a negative one is in the gap and a positive one in the band. That edge is at Γ, from a 2×2×2 mesh. Electrons that spread over more than a quarter of the atoms are the band's, and give no value. Atoms' shares and charges, lengths and harmonic wavenumbers are r²SCAN's. A free energy adds the ideal gas and three modes for each atom that comes or goes, and no other change in the film's vibrations or edges. To see whether the glass itself had relaxed, each full shell's form was undone, with any missing O put back in the best of up to 25 holes. A form one hop away wasn't, and may include such a gain. It's the end of one of the lowest few hops, and others may end lower. A metal counts as bonded to O and to H within 2.65 and 2.45 Å for In and 2.35 and 2.1 Å for Ge. A bond to O is broken or made if it passes that by 0.15 Å on both sides. Coordinates are in Å from the O, the vacant site, the H or the middle of two H.", "film's_making": "The film is modelled by 6 cubic and periodic cells of 155 atoms, with no surface and no hydrogen of their own. They're fully oxidised (In at +3, Ge at +4), so no cation dopes them, and they have no carriers. A learned potential cooled each from a melt, at 30 K/ps from 1,900 to 700 K, at no pressure. Its cations began mixed at random, and cells so small can't show whether they would separate. 1 more of this film's cells was dropped for beginning to crystallise. r²SCAN relaxed the cells to zero pressure, though a cube keeps a shear stress, mostly of 1 to 2 GPa, and aged them: it put a vacancy (neutral, and +2) or a proton at each O, or a hydride beside each metal atom, relaxed, undid that and relaxed again, and kept forms that were over 0.04 eV lower with no O–O or metal–metal bond. A wider search can still find lower ones. A sputtered or ALD film isn't made so, and its structure may differ.", "known_errors": "A random sample of defects was repeated, across some tens of amorphous oxides of In or Sn with various other cations. At the same structures, 34 r²SCAN levels differed in VASP by 0.03 eV, and 70 formation energies by 0.05 (root mean squares; 2 and 4% of the gap). From each method's conduction edge, 136 levels lay on average 0.53 eV higher in r²SCAN than in the RPA with G₀W₀'s edge, and 0.38 higher in HSE06 (20 and 14% of G₀W₀'s gap). DD-PBE0's and HISS's differed from the RPA's by 2 and 4% of it (root mean squares), though their gaps are 19 and 23% wider. None of those was a one-electron level, or that of a hydroxyl's own search. At 16 sites in ten oxides with other cations than In, Ga and Zn, about 50% more starts were added to r²SCAN's search for a hydroxyl at −1. Fourteen kept their energy within 0.05 eV. One came out 0.09 eV higher, and one 0.74 lower, which lowers its level by about a third of r²SCAN's gap. The following tests are of the same methods in amorphous In–Ga–Zn oxides. At 34 sites r²SCAN's search was repeated with twice the effort and another seed. Of their 60 forms, 49 kept their energy within 0.05 eV. Seven came out lower, by up to 0.4 eV (about 30% of r²SCAN's gap), and four higher, by up to 0.75. Forms in five compositions were relaxed again in cells eight times as large, in r²SCAN at the lower cutoff and with no new search. Some bare vacancies then gave their electrons to the band, and fell by 0.4 to 1.5 eV (30% of r²SCAN's gap or more), so the small cell can hold forms that a film wouldn't. They were all three neutral ones whose filled level lay within 0.3 eV of the conduction edge, three of 13 from there to 0.7, and seven of nine at +1 within 0.6, but none of 13 deeper forms. With electrons kept at the defect, 39 levels moved by 0.05 eV (root mean square; 4% of that gap), and 81 formation energies by 0.06, but 20 others, in which more than five atoms move over 0.5 Å, by 0.18 (15%). Those tests were made before the hydroxyl was searched at −1. With about twice the starts its energy stayed within 0.05 eV at 17 of 24 sites, fell at six, by up to 0.3 eV (about 25% of r²SCAN's gap), and rose at one, by 0.4. A site then also starts from the whole cell's other minima, which lowered about one in eight, by a median of 0.3 eV and up to 1.2. Others may be missed by as much. In cells eight times as large, 20 forms with two electrons trapped beside one H were relaxed again too. Five of the nine whose filled level lay over r²SCAN's conduction edge or within 0.3 eV of it gave them to the band, but none of 11 deeper ones. With their electrons kept, their levels moved by 0.05 eV (root mean square; 3% of r²SCAN's gap). With the hydroxyl, 13 r²SCAN levels differed in VASP by 0.02 eV (2% of the gap), and 11 lay on average 0.57 eV over the RPA's, HSE06's 0.36 over, DD-PBE0's 0.04 under and HISS's 0.06 over (19, 12, 1 and 2% of G₀W₀'s gap). The correction for images puts its whole charge at the H, which by a model of two point charges lowers its level by about 0.02 eV.", "lab_check": "Nothing that this method gives for defects in this film has been checked against measurements. Against six measured amorphous oxides with Sn or Mg, HSE06's gaps were on average 31% too narrow, and HISS's and DD-PBE0's 12 and 15% off (root mean squares). What follows is of the same method in oxides of In, Ga and Zn alone. We found no measured thermodynamic level or formation energy of this defect in an amorphous film, so those and their trends with composition are unchecked. r²SCAN and HSE06 make H a shallow donor in crystalline ZnO, In₂O₃ and β-Ga₂O₃, as H or muonium is observed to be, while DD-PBE0 and HISS put its (+1/−1) level 0.3 eV under β-Ga₂O₃'s conduction edge. In dense amorphous InGaZnO₄ each method makes the lowest H⁺ stabler than the lowest H⁻ up to the conduction edge, in all eight cells, and in HSE06 no neutral atom was stable at any of 58 sites, as measured carriers and muons imply. A hydroxyl beside two trapped electrons, which was searched after that check, is stabler than the cell's lowest H⁺ at the edge in one of them in DD-PBE0 and HISS, and in none in r²SCAN or HSE06. With no bar set, H⁻'s filled level there (at the 50 or so sites where it stood out from the valence band) was on average 27% shallower in HSE06 than a measured state that grows with H but may be OH's, and 3 to 6% deeper in HISS and DD-PBE0. Five of hydrogen's harmonic wavenumbers in crystalline ZnO and In₂O₃ were 5.3% from measured ones in r²SCAN (root mean square, with the stretches' anharmonicity taken out), which just misses our bar of 5%. HSE06's gap of amorphous InGaZnO₄ is 21% under measured ones, and DD-PBE0's and HISS's are 8 to 9% over.", "cell": {"atoms": "In50 Ge10 O95", "side_Å": 12.62, "film's_density_g/cm³": 6.45}, "site": "cell 1, site 84, an O that was chosen at random, apart from its cell's others", "cell's_gap_eV": {"r²SCAN": 1.35, "HSE06": 2.33, "DD-PBE0": 3.12, "HISS": 3.3, "HSE06, relaxed": 2.38}, "calculated_static_permittivity_in_the_correction": 15.0, "charges": [{"charge": "+1", "starting_structures": "58, of which 6 went to another place or bonding", "hydrogen_is": "a hydroxyl", "hydrogen": [{"nearest_O_Å": 1.016, "next_O_Å": 1.54, "between_those_O_Å": 2.54, "nearest_O's_metals": "In at 2.07 Å (6 O), In at 2.20 Å (6 O)", "Bader_charge_e": 0.61}], "from_the_chosen_site_Å": 3.18, "film's_change": {"furthest_move": "O by 0.71 Å", "move_over_0.5_Å": "1 O", "bonds_broken": "2 In–O"}, "atoms_within_3.5_Å_xyz": "H 0.00 0.00 0.00; O 0.45 0.91 -0.07; O -0.40 -1.48 0.08; In 1.72 -1.66 0.27; In 0.59 1.64 1.86; O 1.04 -0.58 2.27; In -0.35 1.73 -1.94; In -0.90 -1.60 2.15; In -1.20 -1.98 -1.82; O -1.15 -0.07 -2.72; In -2.75 1.04 0.92; O 1.11 -1.91 -2.18; O -1.92 2.37 -0.56; O -1.41 1.21 2.63; O 1.94 1.13 -2.45; O 3.11 -0.77 -1.01; O -2.82 -0.96 1.62", "H's_wavenumbers_cm⁻¹": [2669, 1271, 1110], "formation_energy_eV": {"r²SCAN": -1.03, "HSE06": -0.91, "DD-PBE0": -0.58, "HISS": -0.53, "HSE06, relaxed": -0.88}, "of_which_the_images'_correction_in_r²SCAN_eV": 0.08, "a_lower_form_one_hop_away": {"hop": "the proton moves to another O", "barrier_in_r²SCAN_eV": 0.49, "formation_energy_eV": {"r²SCAN": -1.18, "HSE06": -1.06, "DD-PBE0": -0.74, "HISS": -0.8, "HSE06, relaxed": -1.04}}, "to_add_for_a_free_energy_eV": {"for its H, against 0.05 bar of H₂": {"100 °C": 0.43}}}, {"charge": "0", "searched_without": "any start from the hydroxyl beside trapped electrons, which with one electron may be a form too, and the lowest", "starting_structures": "3, of which 3 gave electrons to the conduction band", "no_form": "r²SCAN found none here, and the hybrids weren't tried."}, {"charge": "−1", "searched_as": "H⁻ on metal", "starting_structures": "45, of which 5 went to another place or bonding and 13 gave electrons to the conduction band", "hydrogen_is": "H on metal", "hydrogen": [{"nearest_O_Å": 2.402, "its_metals": "In at 1.77 Å (5 O)", "Bader_charge_e": -0.42}], "from_the_chosen_site_Å": 2.54, "film's_change": {"furthest_move": "O by 0.67 Å", "move_over_0.5_Å": "1 O", "bonds_made": "2 In–O"}, "atoms_within_3.5_Å_xyz": "H 0.00 0.00 0.00; In -1.48 0.74 0.62; O 0.69 -2.30 -0.13; O 2.31 0.81 -0.34; In 1.60 1.25 1.53; O -0.69 2.31 -0.90; In 0.94 1.42 -2.02; In 0.20 -1.92 1.89; O -0.28 0.99 2.52; O -1.80 -1.39 1.60; O 0.02 -0.27 -2.91; O 2.08 -0.87 1.98; In -0.06 -2.23 -2.10; O -3.18 0.25 -0.51; In 2.78 -1.64 -0.07; O -2.24 -2.08 -1.57", "H's_wavenumbers_cm⁻¹": [1637, 800, 544], "highest_filled_Kohn–Sham_level_with_over_8%_on_H,_where_near_or_over_the_valence_edge_eV": {"r²SCAN": -0.85, "HSE06": -1.63, "DD-PBE0": -2.39, "HISS": -2.42, "HSE06, relaxed": -1.7}, "formation_energy_eV": {"r²SCAN": 1.56, "HSE06": 1.42, "DD-PBE0": 1.07, "HISS": 1.01, "HSE06, relaxed": 1.38}, "of_which_the_images'_correction_in_r²SCAN_eV": 0.08, "to_add_for_a_free_energy_eV": {"for its H, against 0.05 bar of H₂": {"100 °C": 0.3, "250 °C": 0.42}}}, {"charge": "−1", "searched_as": "a hydroxyl beside two trapped electrons", "starting_structures": "94, of which 6 went to another place or bonding, 66 gave electrons to the conduction band and 4 trapped their charge elsewhere in the film. The structure given was relaxed from a minimum of another search in this cell", "hydrogen_is": "a hydroxyl", "hydrogen": [{"nearest_O_Å": 0.992, "next_O_Å": 1.58, "between_those_O_Å": 2.57, "nearest_O's_metals": "In at 2.14 Å (5 O), In at 2.22 Å (5 O)", "Bader_charge_e": 0.61}], "trapped_electrons": {"of_the_highest_filled_level": "In with 4 O has 19% (and gains 0.57 e), In with 5 O has 16% (and gains 0.43 e)", "closest_of_those_metals": "In–In at 2.96 Å, against 3.65 in the perfect film"}, "from_the_chosen_site_Å": 2.93, "film's_change": {"furthest_move": "O by 1.50 Å", "move_over_0.5_Å": "3 O and 2 In", "bonds_broken": "4 In–O", "bonds_made": "3 In–O"}, "atoms_within_3.5_Å_xyz": "H 0.00 0.00 0.00; O -0.76 -0.56 -0.30; O 1.11 1.02 0.49; In 1.09 -0.29 2.17; In -1.12 0.61 -2.15; In -0.33 -2.65 -0.13; O 0.56 -2.21 1.66; In 2.51 0.85 -1.07; O 2.40 -1.39 -0.71; O -1.13 0.33 2.65; O 1.02 0.20 -2.76; In -2.66 1.21 0.97; O -2.94 0.64 -1.04; In 0.60 2.86 1.35; O -1.45 2.87 0.78; O 0.34 -2.68 -2.18", "H's_wavenumbers_cm⁻¹": [3102, 1188, 895], "trapped_electrons'_Kohn–Sham_level_eV": {"r²SCAN": 0.11, "HSE06": -0.31, "DD-PBE0": -1.01, "HISS": -0.72, "HSE06, relaxed": -0.61}, "formation_energy_eV": {"r²SCAN": 1.19, "HSE06": 0.99, "DD-PBE0": 0.67, "HISS": 0.76, "HSE06, relaxed": 0.88}, "of_which_the_images'_correction_in_r²SCAN_eV": 0.08, "to_add_for_a_free_energy_eV": {"for its H, against 0.05 bar of H₂": {"100 °C": 0.44}}, "relaxed_at_+1,_in_r²SCAN_at_the_lower_cutoff": {"over_the_form_given_at_+1_eV": 0.27, "film's_furthest_atom_from_its_first_place_Å": 0.8}}], "level_(+1/−1)_from_the_conduction_edge_eV": {"r²SCAN": 1.11, "HSE06": 0.95, "DD-PBE0": 0.62, "HISS": 0.65, "HSE06, relaxed": 0.88}, "that_level_with_each_form_at_−1_eV": {"searched as H⁻ on metal": {"r²SCAN": 1.29, "HSE06": 1.17, "DD-PBE0": 0.82, "HISS": 0.77, "HSE06, relaxed": 1.13}, "searched as a hydroxyl beside two trapped electrons": {"r²SCAN": 1.11, "HSE06": 0.95, "DD-PBE0": 0.62, "HISS": 0.65, "HSE06, relaxed": 0.88}}, "that_level_with_the_lower_forms_one_hop_away_eV": {"r²SCAN": 1.19, "HSE06": 1.02, "DD-PBE0": 0.7, "HISS": 0.78, "HSE06, relaxed": 0.96}, "stable_charge_at_the_conduction_edge,_before_any_hop": {"r²SCAN": "+1", "HSE06": "+1", "DD-PBE0": "+1", "HISS": "+1", "HSE06, relaxed": "+1"}, "those_methods_agree_on_it": true, "notes": ["In the second form at −1, in r²SCAN, the highest filled level lies over the conduction edge or within 0.3 eV of it, so in a larger cell the band may take its electrons."], "note_on_the_runs": "A run of rough relaxations has up to four, with the time of all and the steps of the longest.", "run_times": ["rough r²SCAN relaxations of a search, in our DFT code, 60 runs (155 to 156 atoms): 70 to 1,903 s each on 4 vCPUs (AMD EPYC, Intel Xeon).", "relaxations with a learned potential, and not DFT, 2 runs (156 atoms): 6 to 7 s each on one shared H100.", "r²SCAN relaxation and single point, in our DFT code, 4 runs (155 to 156 atoms): 146 to 426 s each on 8 vCPUs (AMD EPYC, Intel Xeon).", "single points in HSE06, DD-PBE0, HISS, with the search for lower states, in our DFT code, 2 runs (156 atoms): 623 to 1,592 s each on 16 vCPUs (AMD EPYC, Intel Xeon).", "HSE06 relaxation and single point, in our DFT code, 2 runs (156 atoms): 448 to 543 s each on 16 vCPUs (AMD EPYC).", "r²SCAN force constants by finite differences, in our DFT code, 3 runs (156 atoms): 150 to 301 s each on 8 vCPUs (AMD EPYC).", "the molecule H₂ in each method, in our DFT code (2 atoms): 46 s on one H200.", "single points in HSE06, DD-PBE0, HISS, with the search for lower states, in our DFT code, 2 runs (155 to 156 atoms): 37 to 51 s each on one H100.", "HSE06 relaxation and single point, in our DFT code, 2 runs (155 to 156 atoms): 21 to 27 s each on one H100.", "single points in r²SCAN, HSE06, DD-PBE0, HISS, with the search for lower states, in our DFT code (155 atoms): 102 s on one H100.", "single points in HSE06, with the search for lower states, in our DFT code (155 atoms): 1,485 s on 32 vCPUs (Intel Xeon)."]}